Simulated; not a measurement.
{"formula": "Sr2La6Cu7FeO20", "space_group": "Pm", "property": "orbital make-up of the electronic states", "method": {"name": "r²SCAN+U (U = 3 eV on Cu and 2.5 eV on Fe), with Löwdin's projections of the states", "program": "our DFT code", "known_error": "In our tests on eleven compounds of Cr to Ni, VASP's U, which acts on other orbitals than our DFT code's, gave the d states 1 to 9 points more of the valence edge, in one made the lowest empty state another band's, and moved the d states' centre up by up to 0.4 eV and the anion's p down by up to 0.6 in the five where those were compared, while another choice of orbitals often changes a share by 10 to 60% of itself."}, "notes": ["Our DFT code projects the states on free atoms' orbitals, made orthogonal by Löwdin's method, and our own script averages over energy, so counts and shares are approximate.", "A shell's centre is the mean energy of the middle 80% of its filled states, over all its element's atoms, and its marks are the means around their 10% and 90% points. Its count includes its share of the bonds, so a formally empty shell has one too.", "What a shell has below the lowest energy that is counted, as in the 2s bands of N, O and F, is left out, so its count can be short.", "Energies are from the valence-band top, and states are counted down to −12 eV. A shell may have gaps between its marks, so its centre is a mean and needn't be a level. Weight in a distant band can pull a mark far out, and the centre too.", "The U lowers the filled states of the shell that it acts on and raises the empty ones, so these figures depend on its size.", "The shares of the highest filled and the lowest empty state are means over any states that are degenerate with them. Those within 0.3 eV can differ, since a flatter band nearby can outweigh that state.", "The rest of the states lies in shells that aren't named, such as most elements' outer s, or in no orbital, as between the atoms. Most metals' empty p shells aren't projected on, so their neighbours' counts and shares take in part of that weight.", "The empty d shell of Sr is projected on for the shares, and not for the counts.", "The d shells of Sr and La are wide enough to take in part of the neighbours' states, so their weight in the filled states can be too high.", "The f shell of La is empty in the free atom, so its count is mixed in from other states, and its weight in the filled states depends much on the projection.", "The remaining notes are on the crystal's structure and ground state.", "In our tests on ten oxides and oxychlorides of divalent Cu, the gap in r²SCAN with a U missed measured ones by 0.4 eV on average, and was from 1.0 too narrow to 0.4 too wide.", "r²SCAN+U can choose the wrong magnetic order, or give one to a crystal that really has none.", "Where Cu is beyond divalent, the gap and the moments can be false: r²SCAN with a U gave both to LaCuO₃, whose films are paramagnetic metals (Wang et al., arXiv:2504.07369, 2025)."], "caution": "The crystal's structure or ground state is in some doubt; see the notes after the results.", "structure": {"cell": {"a": 10.734, "b": 3.923, "c": 10.726, "beta": 90}, "sites": [["Sr", "1a", 0.0034, 0, -0.0004], ["Sr", "1a", 0.4496, 0, 0.4911], ["La", "1a", 0.2205, 0, 0.2671], ["La", "1a", 0.2239, 0, 0.7668], ["La", "1a", 0.5012, 0, 0.9897], ["La", "1a", 0.7174, 0, 0.7102], ["La", "1a", 0.7402, 0, 0.2089], ["La", "1a", 0.9492, 0, 0.484], ["Cu", "1b", 0.199, 0.5, 0.5194], ["Cu", "1b", 0.2531, 0.5, 0.0192], ["Cu", "1b", 0.4741, 0.5, 0.2396], ["Cu", "1b", 0.6965, 0.5, 0.4616], ["Cu", "1b", 0.755, 0.5, 0.9613], ["Cu", "1b", 0.9766, 0.5, 0.2407], ["Cu", "1b", 0.976, 0.5, 0.7397], ["Fe", "1b", 0.4743, 0.5, 0.7385], ["O", "1a", 0.1891, 0, 0.5249], ["O", "1a", 0.2612, 0, 0.0239], ["O", "1a", 0.4741, 0, 0.233], ["O", "1a", 0.4748, 0, 0.7476], ["O", "1a", 0.7023, 0, 0.4597], ["O", "1a", 0.7493, 0, 0.9599], ["O", "1a", 0.9766, 0, 0.2459], ["O", "1a", 0.9752, 0, 0.7329], ["O", "1b", 0.0657, 0.5, 0.4028], ["O", "1b", 0.1083, 0.5, 0.8583], ["O", "1b", 0.1363, 0.5, 0.1517], ["O", "1b", 0.3124, 0.5, 0.6549], ["O", "1b", 0.342, 0.5, 0.3584], ["O", "1b", 0.3898, 0.5, 0.9061], ["O", "1b", 0.5718, 0.5, 0.5858], ["O", "1b", 0.6026, 0.5, 0.1168], ["O", "1b", 0.6391, 0.5, 0.8286], ["O", "1b", 0.8173, 0.5, 0.3331], ["O", "1b", 0.8488, 0.5, 0.6158], ["O", "1b", 0.8751, 0.5, 0.0895]], "relaxed_in": "r²SCAN+U (U = 3 eV on Cu and 2.5 eV on Fe)", "starting_structure": "a calculated one from the Materials Project"}, "values": {"filled_shells": {"La 5d": {"electrons_per_atom": 1.2, "centre_eV": -3.37, "lower_mark_eV": -5.6, "upper_mark_eV": -1.7}, "La 4f": {"electrons_per_atom": 0.2, "centre_eV": -2.32, "lower_mark_eV": -4.9, "upper_mark_eV": -1.2}, "Cu 3d": {"electrons_per_atom": 9.2, "centre_eV": -4.1, "lower_mark_eV": -5.9, "upper_mark_eV": -1.7}, "Fe 3d": {"electrons_per_atom": 5.7, "centre_eV": -5.93, "lower_mark_eV": -7.3, "upper_mark_eV": -1.9}, "O 2p": {"electrons_per_atom": 5.0, "centre_eV": -2.91, "lower_mark_eV": -5.6, "upper_mark_eV": -1.2}}, "shares_within_0.3_eV_of_the_valence_band_top_percent": {"O 2p": 66, "Cu 3d": 27, "La 5d": 1, "La 4f": 1, "the rest": 5}, "shares_within_0.3_eV_of_the_conduction_band_bottom_percent": {"Cu 3d": 48, "O 2p": 41, "La 5d": 1, "La 4f": 1, "the rest": 8}, "shares_of_the_highest_filled_state_percent": {"O 2p": 68, "Cu 3d": 25, "La 5d": 1, "La 4f": 1, "the rest": 4}, "shares_of_the_lowest_empty_state_percent": {"Cu 3d": 47, "O 2p": 38, "La 5d": 2, "La 4f": 1, "the rest": 11}}, "ground_state": {"method": "r²SCAN+U", "program": "our DFT code", "energy_above_hull_meV_per_atom": 5, "magnetic_order": "antiferromagnetic"}, "notes_on_the_results": {"notes": ["The remaining notes are on the crystal's structure and ground state.", "The electrons with a U may settle in several states, and this is the lowest that a search found in this cell."]}, "run_times": {"this_property": ["Our DFT code, r²SCAN+U single point with density of states, 2 runs (72 atoms, 36 k-points, 252-point k-mesh for the density of states, spin-polarised): 30 to 32 min each on 16 vCPUs (AMD EPYC).", "Of these, the runs added for the analysis of the shells (methods run: r²SCAN+U) used 8.0 vCPU-hours.", "Of these, the runs added for the analysis of the band edges (methods run: r²SCAN+U) used 8.6 vCPU-hours.", "A calculation may also rest on runs that weren't added for it."]}}